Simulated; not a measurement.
{"formula": "UHSeBr", "space_group": "R3m", "property": "refractive index and optical absorption", "method": {"name": "r²SCAN+rVV10 by independent particles, moved to HSE06's gap, without excitons, local fields, phonons or spin–orbit coupling", "program": "dft"}, "notes": ["The remaining notes are on the crystal's structure and ground state.", "A partly filled 5f shell has several states in r²SCAN, and a calculation can end in one that is up to 0.1 eV per atom above the lowest, with another gap and another ranking of the magnetic orders.", "The ground state's moments on uranium are the spins alone, without the orbital moments that spin–orbit coupling brings. The real moments on uranium, and their order, may be quite different, or they may vanish.", "r²SCAN puts the filled 5f levels of uranium too high and the empty ones too low, so the real gap may be much wider than r²SCAN's.", "r²SCAN+rVV10 can choose the wrong magnetic order, or give one to a crystal that really has none."], "caution": "Some of these results are doubtful; see the notes after them.", "structure": {"cell": {"a": 3.854, "c": 20.596}, "sites": [["U", "3a", 0, 0, 0], ["H", "3a", 0, 0, 0.3384], ["Se", "3a", 0, 0, 0.5813], ["Br", "3a", 0, 0, 0.7628]], "relaxed_in": "r²SCAN+rVV10", "starting_structure": "a calculated one from the Alexandria database"}, "values": {"refractive_index_at_589_nm": null, "onset_of_direct_absorption_at_1_per_μm_eV": null}, "ground_state": {"method": "r²SCAN+rVV10", "program": "dft", "energy_above_hull_meV_per_atom": 64, "magnetic_order": "ferromagnetic", "kind_of_order_is_decided_in_this_method": false}, "notes_on_the_results": {"notes": ["The unshifted direct gap is under 0.15 eV. The dipoles grow as one over that gap, and a shift doesn't shrink them, so the absorption near the edge can be far too high. So none of the figures in these notes is given as a value.", "Optical spectrum by independent particles, in the DFT code with r²SCAN+rVV10, without excitons, local fields, phonons or spin–orbit coupling. Every transition is moved up by 2.23 eV, which makes the least direct gap 2.38 eV, as in HSE06. The band gap in HSE06 is 2.02 eV, and without phonons nothing is absorbed between the two.", "The transition across r²SCAN+rVV10's least direct gap, at Γ, is weak: its Kane energy 2|p|²/m is 0.12 eV, as a mean over polarisations (0.18 across c and 0.00 along c). That is summed over the 2 transitions within about 0.03 eV of the lowest. No transition at that point up to 3.0 eV higher has a mean Kane energy of 1 eV. But absorption is strong just above that gap, from transitions at other k-points, so this one doesn't describe the edge, which is given no Kane energy.", "Averaged over polarisations, absorption reaches 1 per μm (10⁴ cm⁻¹) at 2.38 eV, which is 0.36 eV above the band gap of 2.02 eV, and 10 per μm at 2.38 eV. At 589 nm (2.10 eV) there is none.", "Some polarisation reaches 1 per μm at 2.38 eV, and at 2.75 eV all of them do, a spread of 0.37 eV. By axis, it is first reached at 2.38 eV across c and 2.75 eV along c.", "Up to 9 eV, the mean ε₂, smoothed by 0.1 eV, has peaks of 21 at 2.9 eV, 1.2 at 3.6 eV and 6.7 at 5.5 eV.", "With the ions held, the mean permittivity is 7.93 in the static limit, for a long-wave index of 2.82 and a birefringence of 0.808. At 589 nm the mean refractive index is 3.57 (4.05 across c and 2.35 along c), with a birefringence of 1.700. The mean index rises by 0.5283 from 656 to 486 nm, for an Abbe number of 4.9, which doesn't count, since the crystal absorbs at or near those wavelengths.", "Sunlight (AM1.5G) offers 14.2 mA/cm² above the band gap of 2.02 eV, of which a film 500 nm thick on a mirror, with no reflection at its front, absorbs 7.8 by direct transitions. With only the radiative loss of a perfect absorber with that gap, the film's efficiency would be 12.2%.", "The shift exceeds the gap that it corrects, so the strength of the absorption near the edge is uncertain. In a magnet one shift for all transitions is crude, and those within an ion's own shell, which colour many such crystals, are missing. Local fields would lower the index and the absorption most for light polarised perpendicular to its layers. With uranium, spin–orbit coupling could lower the edge by anything from almost nothing to about 1.2 eV, and no value from this spectrum is corrected for that. If p, d or f levels of uranium form a band edge, spin–orbit coupling mixes them, which can brighten a weak or forbidden transition, though not one that parity forbids, and can shrink the spread between polarisations. r²SCAN+rVV10 misplaces the f levels of uranium, so the transitions from or to them are unreliable.", "The remaining notes are on the crystal's structure and ground state.", "The magnetic order is undecided, since the lowest states are too close to rank with confidence."], "on_the_method": {"known_error": "Our tests don't cover a spectrum that fails its checks."}}, "run_times": {"this_property": ["HSE06 single point with band energies, 2 runs (4 atoms, 81 k-points, bands at 5 k-points, spin-polarised): 51 s to 1.9 min each on 16 vCPUs (AMD EPYC).", "PBEsol+U single point, 4 runs (4 atoms, 32 k-points, spin-polarised): 4 to 28 s each on 4 vCPUs (AMD EPYC), summing to 47 s.", "PBEsol+U search for the lowest filling of the orbitals (4 atoms, 32 k-points, spin-polarised, light settings): 34 s on 4 vCPUs (AMD EPYC).", "r²SCAN+rVV10 single point with independent-particle optics, 2 runs (4 atoms, 512 k-points, spin-polarised): 52 s (1 k-point for the optics, 18 empty bands) and 2.5 min (30 empty bands, k·p interpolation between the k-points) on 4 vCPUs (AMD EPYC).", "Together these used 64 vCPU-minutes."]}}